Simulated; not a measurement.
{"material": "amorphous SiO₂/largely crystalline HfO₂ with an oxide layer of 75% In and 25% Mg", "family": "dipole layers between amorphous silica and largely crystalline hafnia", "design": {"dopant": "Mg", "codopant": "In", "share": 75}, "added_cations_1e14_per_cm2": {"In": 5.44, "Mg": 1.81}, "method": "Learned potentials made this structure. NEP89 quenched the two films, and PET-MAD relaxed them, and then, with every mass set to 25 u, melted the middle of the stack at 5000 K, held it at 3200 K for 4.5 ps, cooled it to 1400 K in 9 ps and then to 100 K, and relaxed it. r²SCAN at 500 eV (PAW, Γ point, dipole correction) then relaxed it for up to 12 steps, towards 0.12 eV/Å. Atoms tagged 0 stayed where the potentials put them, and those tagged 2 moved as one body. The undoped stacks' and crystalline oxides' values were calculated beforehand in the DFT code, with the same PAW files. A threshold shift is the vacuum step of a blank, which is the same stack with a layer of HfO₂, less this stack's.", "check_against_measurements": "This method missed its check: for six elements, differences between mean shifts were 0.32 V off, where 0.25 was allowed and predicting no change gives 0.44. That supports a large change's direction, and not its size. The other quantities are unchecked. No measured shift was compared for In.", "limits": "There is no silicon channel, gate metal or fixed charge, and the layer was put at the interface by hand. The potentials have no explicit long-range electrostatics. PET-MAD's energies favour large dipoles more than r²SCAN's do, so it probably exaggerates differences between layers. The slab's free faces can set its gap. The melt's height is fixed by an assumed volume for each oxide, which the added thickness mostly repeats.", "note": "This is one small glass. Its step scatters from glass to glass by 0.6 to 1.2 V, depending on the layer, so only the mean of many is a prediction. A state's shares are as the DFT code divides it among the atoms, and another division would give other shares.", "zero_of_the_shifts": "The blank only adds HfO₂ to HfO₂, which should shift nothing, yet its vacuum step lies 0.26 ± 0.05 V from that of the stack with no layer, for an unknown cause. So the zero of these shifts is unsure by about that much, and those from the blank were mostly more negative than the measured ones.", "threshold_shift_of_all_cells_V": {"mean": -0.276, "standard_error": 0.065, "cells": 128, "mean_from_the_stack_with_no_layer": -0.012}, "r2SCAN": {"vacuum_step_hafnia_less_silica_eV": -0.666, "slab_gap_eV": 2.747, "highest_filled_state_shares": {"O": 0.95, "Si": 0.0, "Hf": 0.05, "In": 0.0, "Mg": 0.0}, "lowest_empty_state_shares": {"O": 0.54, "Si": 0.03, "Hf": 0.03, "In": 0.38, "Mg": 0.01}, "threshold_shift_V": -0.748, "largest_force_left_eV_per_angstrom": 0.075, "dopants": {"In": {"effective_coordination_number": 4.57, "oxygen_bond_angstrom": 2.12, "share_of_its_oxygens_on_Si": 0.33, "share_of_its_oxygens_on_Hf": 0.67}, "Mg": {"effective_coordination_number": 4.06, "oxygen_bond_angstrom": 2.012, "share_of_its_oxygens_on_Si": 0.5, "share_of_its_oxygens_on_Hf": 0.5}}, "Si_O_Si_bridges": 41, "oxygens_on_one_Si": 14, "O_O_bonds": 0}, "structure_from_the_learned_potentials": {"cell_angstrom": [10.5, 10.5, 29.0], "elements": "O O O O O Si Si O Si Si Si O Si Si O O O Si O Si Si O O Si Si Si O O O O O Si O O O O O O O O Si O O O Si O O O O O O O O Si O O O Si Si O Si Si Si O Si O Si O O O O O Hf O O O Hf O Hf O O O O O O O Hf O O O Hf Hf O O O O Hf O O O O O O Hf Hf O Hf O Hf O O Hf O O Hf Hf O O Hf O Hf O Hf O Hf O Hf O O Hf O Hf O O Hf O O O O O O O Hf Hf In O O Mg O O O O In In O In In O O O In Mg O", "tags": "1010110000001111001011010011000100110011101000010101110010110100101101102112222212121122122122212121111111122221112221122112111222121212212112111111111111111111111", "positions_angstrom": [[0.493, 7.986, 11.7], [6.463, 9.793, 5.357], [7.678, 5.34, 12.505], [7.145, 3.904, 5.738], [8.634, 2.9, 12.558], [9.477, 0.665, 9.135], [5.062, 9.721, 6.195], [4.737, 3.018, 6.281], [2.286, 0.317, 6.275], [1.471, 7.931, 7.544], [6.609, 5.971, 8.63], [3.157, 4.156, 8.011], [3.735, 4.841, 11.681], [8.946, 4.413, 12.073], [1.224, 8.001, 9.137], [4.982, 5.831, 12.006], [5.326, 6.929, 8.256], [5.747, 4.28, 6.473], [1.604, 2.476, 14.99], [3.699, 2.698, 7.471], [0.891, 8.909, 10.433], [4.475, 3.469, 11.158], [3.79, 0.089, 5.639], [8.861, 0.649, 19.546], [8.681, 3.822, 6.306], [6.807, 9.943, 8.624], [10.165, 9.959, 9.966], [4.574, 9.061, 11.859], [4.597, 8.189, 6.085], [6.177, 4.528, 8.024], [0.676, 4.201, 8.65], [3.923, 2.24, 10.212], [8.748, 3.639, 7.926], [8.982, 10.395, 5.418], [2.784, 4.89, 13.016], [6.828, 5.92, 10.185], [1.889, 9.407, 6.986], [8.011, 6.479, 7.909], [9.773, 2.105, 9.868], [7.823, 0.608, 9.254], [2.162, 4.148, 9.302], [4.516, 2.015, 8.69], [5.211, 0.638, 15.419], [9.978, 0.842, 7.634], [9.97, 1.032, 6.018], [5.452, 10.163, 7.734], [8.366, 7.775, 5.595], [2.346, 2.672, 10.003], [2.732, 6.909, 7.291], [2.222, 9.765, 10.736], [0.962, 0.732, 5.41], [2.761, 0.138, 13.126], [4.2, 0.908, 11.012], [3.412, 10.193, 11.749], [9.45, 2.54, 5.659], [2.49, 1.681, 7.148], [6.792, 7.754, 12.116], [7.912, 9.303, 5.936], [6.173, 9.145, 11.497], [6.365, 9.035, 9.866], [9.066, 6.73, 6.65], [6.541, 6.214, 11.734], [4.341, 6.862, 6.946], [4.889, 5.607, 6.041], [6.131, 9.783, 15.394], [9.337, 5.275, 5.968], [9.73, 3.632, 9.213], [6.963, 10.394, 12.026], [0.046, 7.358, 6.98], [2.668, 5.23, 10.441], [9.211, 4.524, 10.457], [7.828, 9.237, 7.57], [9.584, 9.4, 22.103], [2.28, 4.02, 17.203], [7.277, 0.354, 19.216], [0.197, 0.65, 21.824], [6.916, 7.649, 23.194], [5.764, 2.4, 23.633], [4.325, 2.398, 22.114], [2.956, 9.391, 23.576], [10.026, 7.515, 14.264], [0.512, 5.9, 23.639], [4.348, 5.974, 16.212], [5.765, 5.903, 23.633], [2.462, 9.651, 15.965], [9.339, 9.534, 20.005], [6.916, 4.15, 23.199], [2.955, 5.894, 23.587], [4.92, 3.996, 18.034], [0.198, 4.148, 21.827], [9.581, 2.4, 22.106], [5.492, 6.013, 17.884], [2.919, 0.648, 21.628], [5.444, 4.148, 21.817], [2.956, 2.39, 23.592], [1.656, 5.63, 19.472], [9.583, 5.9, 22.102], [3.985, 2.384, 20.003], [0.512, 2.397, 23.643], [1.847, 0.973, 17.669], [4.195, 9.452, 19.996], [4.562, 0.665, 18.097], [1.53, 2.863, 19.354], [5.852, 9.587, 18.71], [0.845, 2.614, 17.042], [7.579, 10.08, 14.714], [3.46, 7.87, 15.971], [5.446, 7.646, 21.808], [4.327, 5.896, 22.113], [2.922, 7.636, 21.628], [8.203, 2.404, 23.571], [2.719, 7.56, 19.323], [6.743, 7.685, 18.958], [4.216, 5.963, 19.706], [1.664, 7.645, 23.213], [1.663, 4.145, 23.219], [8.172, 4.15, 21.614], [10.02, 5.162, 15.841], [8.678, 7.679, 19.358], [8.172, 0.654, 21.614], [6.913, 0.65, 23.197], [9.459, 5.938, 19.959], [2.992, 0.661, 19.453], [8.203, 9.4, 23.564], [5.28, 2.225, 16.946], [1.758, 9.391, 19.292], [0.808, 9.692, 17.38], [2.92, 4.138, 21.635], [0.513, 9.398, 23.64], [4.329, 9.396, 22.105], [9.886, 3.72, 17.948], [1.665, 0.646, 23.215], [9.675, 0.565, 18.061], [0.2, 7.65, 21.819], [3.19, 4.116, 19.233], [5.764, 9.4, 23.627], [8.204, 5.904, 23.566], [10.198, 9.938, 15.771], [8.174, 7.648, 21.612], [9.698, 7.911, 17.648], [1.748, 7.612, 17.384], [5.442, 0.65, 21.812], [0.087, 4.23, 19.646], [0.131, 6.911, 16.076], [3.153, 0.921, 14.921], [7.187, 2.292, 16.728], [6.664, 9.614, 16.926], [8.522, 0.651, 16.38], [9.619, 2.328, 15.744], [4.2, 2.868, 15.406], [10.348, 4.7, 12.856], [9.41, 2.154, 20.043], [9.412, 9.423, 13.896], [10.352, 2.342, 13.797], [9.877, 0.566, 12.813], [8.397, 3.997, 16.511], [0.978, 6.439, 12.992], [4.286, 7.939, 17.892], [1.993, 6.602, 14.955], [5.104, 8.572, 15.046], [3.028, 4.56, 15.226], [8.292, 1.158, 11.788], [7.228, 5.496, 17.244]]}, "structure_after_r2SCAN": {"cell_angstrom": [10.5, 10.5, 29.0], "elements": "O O O O O Si Si O Si Si Si O Si Si O O O Si O Si Si O O Si Si Si O O O O O Si O O O O O O O O Si O O O Si O O O O O O O O Si O O O Si Si O Si Si Si O Si O Si O O O O O Hf O O O Hf O Hf O O O O O O O Hf O O O Hf Hf O O O O Hf O O O O O O Hf Hf O Hf O Hf O O Hf O O Hf Hf O O Hf O Hf O Hf O Hf O Hf O O Hf O Hf O O Hf O O O O O O O Hf Hf In O O Mg O O O O In In O In In O O O In Mg O", "tags": "1010110000001111001011010011000100110011101000010101110010110100101101102112222212121122122122212121111111122221112221122112111222121212212112111111111111111111111", "positions_angstrom": [[0.46, 8.031, 11.661], [6.463, 9.793, 5.357], [7.678, 5.399, 12.494], [7.145, 3.904, 5.738], [8.537, 2.928, 12.502], [9.454, 0.685, 9.131], [5.062, 9.721, 6.195], [4.737, 3.018, 6.281], [2.286, 0.317, 6.275], [1.471, 7.931, 7.544], [6.609, 5.971, 8.63], [3.157, 4.156, 8.011], [3.735, 4.861, 11.644], [8.895, 4.425, 12.02], [1.216, 7.99, 9.129], [4.969, 5.848, 12.02], [5.326, 6.929, 8.256], [5.747, 4.28, 6.473], [1.53, 2.476, 14.851], [3.699, 2.698, 7.471], [0.844, 8.936, 10.383], [4.5, 3.512, 11.095], [3.79, 0.089, 5.639], [8.703, 0.63, 19.344], [8.681, 3.822, 6.306], [6.807, 9.943, 8.624], [10.101, 9.934, 9.91], [4.453, 9.028, 11.705], [4.597, 8.189, 6.085], [6.177, 4.528, 8.024], [0.676, 4.201, 8.65], [3.917, 2.263, 10.207], [8.748, 3.639, 7.926], [8.982, 10.395, 5.418], [2.752, 4.855, 12.94], [6.798, 5.94, 10.187], [1.889, 9.407, 6.986], [8.011, 6.479, 7.909], [9.786, 2.118, 9.85], [7.796, 0.636, 9.243], [2.162, 4.171, 9.294], [4.516, 2.015, 8.69], [5.141, 0.643, 15.251], [9.978, 0.842, 7.634], [9.97, 1.032, 6.018], [5.452, 10.163, 7.734], [8.366, 7.775, 5.595], [2.343, 2.703, 10.007], [2.732, 6.909, 7.291], [2.142, 9.851, 10.631], [0.962, 0.732, 5.41], [2.655, 0.063, 13.071], [4.133, 0.95, 11.046], [3.321, 10.196, 11.683], [9.45, 2.54, 5.659], [2.49, 1.681, 7.148], [6.73, 7.798, 12.106], [7.912, 9.303, 5.936], [6.062, 9.147, 11.446], [6.377, 9.006, 9.84], [9.066, 6.73, 6.65], [6.518, 6.248, 11.736], [4.341, 6.862, 6.946], [4.889, 5.607, 6.041], [6.025, 9.768, 15.207], [9.337, 5.275, 5.968], [9.729, 3.638, 9.204], [6.741, 10.454, 11.973], [0.046, 7.358, 6.98], [2.682, 5.271, 10.399], [9.142, 4.541, 10.402], [7.828, 9.237, 7.57], [9.414, 9.39, 21.914], [2.164, 4.048, 17.034], [7.12, 0.337, 19.008], [0.026, 0.64, 21.635], [6.745, 7.639, 23.005], [5.594, 2.39, 23.444], [4.154, 2.388, 21.925], [2.786, 9.381, 23.387], [9.869, 7.454, 14.128], [0.342, 5.89, 23.45], [4.253, 5.978, 16.033], [5.594, 5.893, 23.444], [2.373, 9.651, 15.856], [9.182, 9.526, 19.815], [6.746, 4.14, 23.01], [2.784, 5.884, 23.398], [4.812, 3.992, 17.883], [0.027, 4.138, 21.638], [9.411, 2.39, 21.917], [5.389, 6.0, 17.704], [2.748, 0.638, 21.439], [5.274, 4.138, 21.628], [2.785, 2.38, 23.403], [1.504, 5.634, 19.294], [9.412, 5.89, 21.913], [3.823, 2.37, 19.806], [0.342, 2.387, 23.454], [1.707, 0.981, 17.501], [4.044, 9.437, 19.809], [4.431, 0.643, 17.909], [1.373, 2.886, 19.142], [5.696, 9.552, 18.513], [0.723, 2.635, 16.883], [7.493, 10.057, 14.559], [3.354, 7.873, 15.8], [5.275, 7.636, 21.619], [4.157, 5.886, 21.924], [2.752, 7.626, 21.439], [8.033, 2.393, 23.382], [2.58, 7.542, 19.14], [6.601, 7.652, 18.784], [4.067, 5.962, 19.519], [1.494, 7.635, 23.024], [1.492, 4.135, 23.03], [8.002, 4.14, 21.425], [9.963, 5.111, 15.658], [8.526, 7.668, 19.186], [8.002, 0.644, 21.425], [6.742, 0.64, 23.008], [9.3, 5.934, 19.77], [2.858, 0.639, 19.265], [8.033, 9.39, 23.375], [5.203, 2.221, 16.818], [1.612, 9.374, 19.116], [0.681, 9.685, 17.219], [2.749, 4.127, 21.446], [0.343, 9.387, 23.451], [4.159, 9.386, 21.916], [9.736, 3.715, 17.774], [1.494, 0.636, 23.026], [9.537, 0.54, 17.875], [0.03, 7.64, 21.63], [3.053, 4.119, 19.058], [5.594, 9.39, 23.438], [8.034, 5.894, 23.377], [10.11, 9.918, 15.586], [8.004, 7.638, 21.422], [9.572, 7.888, 17.486], [1.626, 7.591, 17.209], [5.272, 0.64, 21.623], [-0.073, 4.23, 19.472], [0.005, 6.88, 15.937], [3.069, 0.916, 14.843], [7.098, 2.289, 16.533], [6.516, 9.547, 16.742], [8.432, 0.645, 16.176], [9.531, 2.307, 15.574], [4.123, 2.861, 15.297], [10.338, 4.665, 12.732], [9.252, 2.126, 19.85], [9.321, 9.371, 13.739], [10.307, 2.288, 13.656], [9.738, 0.546, 12.674], [8.293, 3.997, 16.299], [0.896, 6.435, 12.902], [4.17, 7.936, 17.71], [1.881, 6.622, 14.802], [4.971, 8.585, 14.831], [2.954, 4.545, 15.097], [8.1, 1.186, 11.801], [7.108, 5.491, 17.018]]}, "run_times": ["melt and quench of 2 cells with the learned potential PET-MAD, 64 runs (163 atoms): 2,043 to 5,865 s each on 4 vCPUs (AMD EPYC, Intel Xeon).", "r²SCAN relaxation, 128 runs (163 atoms): 87 to 713 s each on 16 vCPUs (AMD EPYC, Intel Xeon).", "HSE06 single point, 4 runs (163 atoms): 634 to 851 s each on 16 vCPUs (AMD EPYC, Intel Xeon)."]}